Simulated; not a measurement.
{"material": "amorphous SiO₂/largely crystalline HfO₂ with an oxide layer of 75% In and 25% La", "family": "dipole layers between amorphous silica and largely crystalline hafnia", "design": {"dopant": "La", "codopant": "In", "share": 75}, "added_cations_1e14_per_cm2": {"In": 5.44, "La": 1.81}, "method": "Learned potentials made this structure. NEP89 quenched the two films, and PET-MAD relaxed them, and then, with every mass set to 25 u, melted the middle of the stack at 5000 K, held it at 3200 K for 4.5 ps, cooled it to 1400 K in 9 ps and then to 100 K, and relaxed it. r²SCAN at 500 eV (PAW, Γ point, dipole correction) then relaxed it for up to 12 steps, towards 0.12 eV/Å. Atoms tagged 0 stayed where the potentials put them, and those tagged 2 moved as one body. The undoped stacks' and crystalline oxides' values were calculated beforehand in the DFT code, with the same PAW files. A threshold shift is the vacuum step of a blank, which is the same stack with a layer of HfO₂, less this stack's.", "check_against_measurements": "This method missed its check: for six elements, differences between mean shifts were 0.32 V off, where 0.25 was allowed and predicting no change gives 0.44. That supports a large change's direction, and not its size. The other quantities are unchecked. No measured shift was compared for In.", "limits": "There is no silicon channel, gate metal or fixed charge, and the layer was put at the interface by hand. The potentials have no explicit long-range electrostatics. PET-MAD's energies favour large dipoles more than r²SCAN's do, so it probably exaggerates differences between layers. The slab's free faces can set its gap. The melt's height is fixed by an assumed volume for each oxide, which the added thickness mostly repeats.", "note": "This is one small glass. Its step scatters from glass to glass by 0.6 to 1.2 V, depending on the layer, so only the mean of many is a prediction. A state's shares are as the DFT code divides it among the atoms, and another division would give other shares.", "zero_of_the_shifts": "The blank only adds HfO₂ to HfO₂, which should shift nothing, yet its vacuum step lies 0.26 ± 0.05 V from that of the stack with no layer, for an unknown cause. So the zero of these shifts is unsure by about that much, and those from the blank were mostly more negative than the measured ones. This layer's mean shift is negative from the blank and positive from the stack with no layer, so the calculation doesn't show which way it moves a threshold.", "threshold_shift_of_all_cells_V": {"mean": -0.252, "standard_error": 0.069, "cells": 127, "mean_from_the_stack_with_no_layer": 0.016}, "r2SCAN": {"vacuum_step_hafnia_less_silica_eV": -0.874, "slab_gap_eV": 3.156, "highest_filled_state_shares": {"Si": 0.0, "O": 0.95, "Hf": 0.04, "In": 0.0, "La": 0.0}, "lowest_empty_state_shares": {"Si": 0.03, "O": 0.54, "Hf": 0.05, "In": 0.38, "La": 0.01}, "threshold_shift_V": 0.253, "largest_force_left_eV_per_angstrom": 0.091, "dopants": {"In": {"effective_coordination_number": 4.95, "oxygen_bond_angstrom": 2.134, "share_of_its_oxygens_on_Si": 0.47, "share_of_its_oxygens_on_Hf": 0.53}, "La": {"effective_coordination_number": 6.58, "oxygen_bond_angstrom": 2.454, "share_of_its_oxygens_on_Si": 0.38, "share_of_its_oxygens_on_Hf": 0.62}}, "Si_O_Si_bridges": 43, "oxygens_on_one_Si": 10, "O_O_bonds": 0}, "structure_from_the_learned_potentials": {"cell_angstrom": [10.5, 10.5, 30.0], "elements": "Si O O Si Si O O O O Si O O O Si O Si O Si O O O O Si O Si Si Si Si O O Si O O O Si Si Si Si O O O O Si O O O Si O O O O O O O O Si O O O O O O O O O Si O Si O Si O Si O O O Hf O O Hf O Hf Hf Hf O O Hf Hf O Hf O O O Hf O Hf O O O O O Hf Hf O O Hf O Hf O O O O O O Hf Hf O O Hf O O O O O Hf O Hf O O O Hf O Hf O O O Hf Hf O O Hf O O O O In O In La O O O O O In O O In O O O O La In In", "tags": "01111010111010101101110001110011001101001000010100111111110111100010000121221121212121122221121111212221221111211112212212112222221221121211212111111111111111111111", "positions_angstrom": [[6.169, 8.598, 8.854], [8.822, 1.672, 12.907], [9.891, 3.08, 10.213], [8.899, 0.507, 11.706], [9.556, 5.486, 13.593], [3.147, 6.063, 7.095], [5.779, 5.954, 12.193], [7.966, 6.501, 6.351], [5.586, 0.43, 13.259], [10.434, 7.899, 12.336], [3.369, 10.43, 14.607], [3.481, 0.656, 8.514], [9.283, 7.021, 13.136], [1.668, 5.991, 7.785], [7.407, 9.724, 14.708], [1.436, 3.488, 6.486], [4.878, 7.945, 15.993], [4.175, 1.056, 13.769], [7.749, 8.847, 9.045], [3.94, 5.069, 13.745], [5.066, 1.24, 10.519], [3.483, 5.98, 11.204], [9.06, 3.06, 6.831], [9.16, 4.525, 7.476], [2.323, 1.757, 8.702], [0.122, 3.755, 11.479], [8.216, 4.104, 15.93], [1.939, 6.089, 10.782], [2.502, 4.258, 5.472], [5.231, 5.897, 5.695], [8.678, 7.756, 9.846], [9.529, 4.666, 12.208], [0.892, 1.212, 9.224], [1.892, 6.64, 9.265], [6.709, 9.765, 13.281], [10.466, 1.453, 13.193], [6.396, 6.218, 6.839], [6.26, 7.357, 11.496], [6.425, 4.864, 7.776], [9.197, 1.808, 7.865], [9.793, 8.374, 10.865], [5.918, 7.503, 7.694], [6.14, 3.351, 7.199], [2.119, 2.193, 7.15], [5.834, 2.175, 8.268], [2.925, 2.66, 9.935], [3.899, 4.96, 6.122], [5.478, 8.09, 10.268], [10.445, 3.09, 5.891], [4.702, 3.563, 6.45], [6.136, 8.264, 12.878], [3.368, 1.598, 12.461], [1.329, 4.613, 10.885], [0.734, 2.773, 12.64], [0.49, 8.857, 13.452], [3.981, 2.286, 11.125], [4.703, 3.649, 11.584], [8.788, 0.787, 10.129], [7.493, 2.953, 6.316], [8.66, 2.534, 15.845], [7.683, 6.961, 10.864], [0.014, 0.334, 11.982], [4.415, 2.25, 14.879], [9.209, 6.753, 8.682], [0.376, 6.528, 6.864], [5.028, 0.92, 8.933], [7.747, 9.947, 12.042], [9.854, 1.72, 9.347], [5.696, 10.062, 8.433], [9.309, 6.097, 7.234], [1.32, 4.409, 7.845], [4.381, 5.097, 12.199], [7.352, 10.16, 22.71], [7.347, 9.099, 18.883], [2.098, 2.425, 24.475], [5.602, 3.796, 23.0], [2.056, 6.219, 20.619], [9.118, 0.2, 17.158], [3.854, 6.38, 24.103], [2.138, 8.783, 20.811], [2.102, 3.795, 23.002], [5.47, 9.966, 18.936], [9.101, 9.047, 23.003], [8.932, 1.041, 20.327], [5.605, 5.235, 24.526], [7.343, 2.346, 20.455], [0.351, 7.384, 20.409], [7.351, 7.635, 22.518], [0.354, 6.382, 24.103], [0.349, 7.634, 22.518], [9.102, 7.676, 24.476], [5.816, 1.038, 20.111], [2.038, 10.074, 19.147], [5.604, 10.485, 24.526], [2.056, 4.783, 19.104], [2.106, 1.003, 20.642], [8.275, 4.993, 14.501], [9.127, 6.26, 20.674], [2.099, 7.675, 24.478], [5.475, 8.86, 20.767], [2.101, 9.046, 23.004], [7.354, 6.381, 24.102], [3.847, 7.634, 22.519], [6.696, 4.393, 16.303], [0.352, 1.132, 24.1], [0.352, 10.159, 22.712], [0.365, 2.205, 20.406], [3.729, 0.738, 18.765], [1.897, 10.33, 16.957], [5.632, 6.359, 20.46], [0.348, 2.383, 22.516], [2.083, 3.511, 20.851], [0.37, 5.321, 14.498], [9.121, 4.869, 19.144], [7.363, 7.434, 20.322], [9.102, 10.485, 24.526], [3.846, 2.383, 22.517], [3.431, 7.121, 16.971], [0.354, 4.911, 22.713], [2.103, 10.484, 24.527], [0.343, 3.544, 18.891], [5.599, 2.426, 24.471], [7.591, 6.209, 18.707], [3.872, 7.376, 20.421], [2.105, 5.233, 24.528], [3.852, 1.132, 24.101], [9.099, 2.426, 24.472], [3.852, 4.91, 22.713], [5.6, 7.676, 24.474], [9.102, 3.797, 23.0], [3.65, 3.454, 18.823], [7.353, 1.133, 24.099], [3.851, 10.159, 22.713], [9.146, 3.562, 20.888], [4.449, 5.452, 16.318], [5.602, 9.047, 23.002], [3.846, 2.19, 20.344], [7.348, 2.386, 22.516], [5.576, 3.458, 20.851], [9.229, 10.002, 19.078], [9.103, 5.235, 24.526], [9.116, 8.785, 20.833], [7.353, 4.912, 22.71], [0.311, 6.123, 18.704], [0.284, 1.531, 16.718], [0.358, 8.79, 18.905], [3.137, 4.029, 15.432], [5.672, 4.788, 18.495], [0.432, 0.878, 18.823], [5.73, 0.458, 17.102], [2.121, 2.487, 16.375], [3.769, 8.657, 18.658], [0.41, 0.928, 14.643], [0.371, 6.083, 16.433], [7.625, 3.415, 18.819], [1.691, 7.684, 16.072], [1.53, 9.51, 15.014], [2.105, 5.175, 16.998], [9.258, 4.854, 16.947], [3.672, 6.154, 18.767], [1.187, 7.0, 11.844], [5.964, 6.336, 14.871], [7.488, 0.756, 16.044], [3.671, 1.017, 16.582]]}, "structure_after_r2SCAN": {"cell_angstrom": [10.5, 10.5, 30.0], "elements": "Si O O Si Si O O O O Si O O O Si O Si O Si O O O O Si O Si Si Si Si O O Si O O O Si Si Si Si O O O O Si O O O Si O O O O O O O O Si O O O O O O O O O Si O Si O Si O Si O O O Hf O O Hf O Hf Hf Hf O O Hf Hf O Hf O O O Hf O Hf O O O O O Hf Hf O O Hf O Hf O O O O O O Hf Hf O O Hf O O O O O Hf O Hf O O O Hf O Hf O O O Hf Hf O O Hf O O O O In O In La O O O O O In O O In O O O O La In In", "tags": "01111010111010101101110001110011001101001000010100111111110111100010000121221121212121122221121111212221221111211112212212112222221221121211212111111111111111111111", "positions_angstrom": [[6.169, 8.598, 8.854], [8.629, 1.778, 12.841], [9.884, 3.089, 10.207], [8.724, 0.598, 11.658], [9.561, 5.596, 13.545], [3.147, 6.063, 7.095], [5.785, 5.98, 12.18], [7.966, 6.501, 6.351], [5.458, 0.47, 13.263], [10.518, 7.971, 12.274], [3.235, 10.578, 14.599], [3.481, 0.656, 8.514], [9.37, 7.16, 13.145], [1.668, 5.991, 7.785], [7.389, 9.854, 14.63], [1.436, 3.488, 6.486], [4.811, 8.081, 15.967], [4.067, 1.164, 13.745], [7.749, 8.847, 9.045], [3.879, 5.134, 13.675], [5.059, 1.249, 10.517], [3.513, 5.977, 11.129], [9.06, 3.06, 6.831], [9.16, 4.525, 7.476], [2.323, 1.757, 8.702], [0.089, 3.799, 11.47], [8.13, 4.272, 15.853], [1.956, 6.06, 10.766], [2.502, 4.258, 5.472], [5.231, 5.897, 5.695], [8.692, 7.771, 9.842], [9.53, 4.797, 12.141], [0.892, 1.212, 9.224], [1.892, 6.64, 9.265], [6.608, 9.838, 13.246], [10.26, 1.52, 13.183], [6.396, 6.218, 6.839], [6.265, 7.387, 11.499], [6.425, 4.864, 7.776], [9.197, 1.808, 7.865], [9.834, 8.404, 10.813], [5.918, 7.503, 7.694], [6.14, 3.351, 7.199], [2.119, 2.193, 7.15], [5.834, 2.175, 8.268], [2.951, 2.703, 9.88], [3.899, 4.96, 6.122], [5.48, 8.088, 10.26], [10.445, 3.09, 5.891], [4.702, 3.563, 6.45], [6.092, 8.305, 12.87], [3.295, 1.667, 12.4], [1.364, 4.575, 10.898], [0.597, 2.809, 12.668], [0.709, 8.964, 13.272], [3.982, 2.324, 11.091], [4.735, 3.668, 11.555], [8.717, 0.829, 10.074], [7.493, 2.953, 6.316], [8.577, 2.704, 15.78], [7.705, 7.006, 10.896], [-0.183, 0.385, 11.995], [4.306, 2.39, 14.813], [9.209, 6.753, 8.682], [0.376, 6.528, 6.864], [5.028, 0.92, 8.933], [7.567, 10.037, 11.945], [9.854, 1.72, 9.347], [5.696, 10.062, 8.433], [9.309, 6.097, 7.234], [1.32, 4.409, 7.845], [4.392, 5.118, 12.155], [7.206, 10.396, 22.626], [7.203, 9.292, 18.809], [1.952, 2.66, 24.392], [5.457, 4.032, 22.917], [1.915, 6.439, 20.552], [8.95, 0.38, 17.106], [3.708, 6.615, 24.02], [2.001, 9.006, 20.729], [1.956, 4.03, 22.919], [5.334, 10.16, 18.851], [8.956, 9.282, 22.919], [8.791, 1.263, 20.26], [5.459, 5.47, 24.443], [7.203, 2.556, 20.38], [0.213, 7.601, 20.336], [7.205, 7.87, 22.435], [0.208, 6.617, 24.02], [0.203, 7.869, 22.435], [8.956, 7.911, 24.393], [5.691, 1.255, 20.003], [1.888, 10.286, 19.07], [5.458, 10.72, 24.442], [1.927, 4.985, 19.042], [1.962, 1.229, 20.556], [8.239, 5.142, 14.419], [8.991, 6.48, 20.603], [1.953, 7.91, 24.395], [5.31, 9.101, 20.684], [1.955, 9.281, 22.921], [7.208, 6.616, 24.019], [3.701, 7.869, 22.436], [6.604, 4.548, 16.207], [0.206, 1.367, 24.017], [0.206, 10.394, 22.629], [0.218, 2.423, 20.331], [3.596, 0.934, 18.692], [1.745, 10.524, 16.916], [5.497, 6.592, 20.388], [0.202, 2.618, 22.433], [1.947, 3.736, 20.768], [0.353, 5.361, 14.474], [8.983, 5.082, 19.077], [7.229, 7.648, 20.244], [8.956, 10.72, 24.443], [3.7, 2.618, 22.434], [3.33, 7.294, 16.911], [0.208, 5.146, 22.63], [1.957, 10.719, 24.443], [0.209, 3.747, 18.808], [5.454, 2.661, 24.388], [7.456, 6.417, 18.635], [3.728, 7.596, 20.346], [1.959, 5.468, 24.444], [3.707, 1.367, 24.018], [8.953, 2.661, 24.389], [3.706, 5.145, 22.629], [5.454, 7.911, 24.391], [8.956, 4.032, 22.917], [3.503, 3.632, 18.73], [7.207, 1.368, 24.016], [3.706, 10.394, 22.629], [9.005, 3.791, 20.807], [4.307, 5.594, 16.258], [5.456, 9.282, 22.918], [3.716, 2.397, 20.265], [7.202, 2.621, 22.432], [5.432, 3.677, 20.753], [9.074, 10.21, 19.02], [8.957, 5.47, 24.443], [8.968, 9.006, 20.762], [7.207, 5.147, 22.627], [0.18, 6.332, 18.634], [0.108, 1.731, 16.666], [0.203, 9.008, 18.839], [2.954, 4.208, 15.356], [5.541, 4.971, 18.435], [0.274, 1.085, 18.756], [5.603, 0.663, 17.02], [1.942, 2.644, 16.227], [3.632, 8.852, 18.56], [0.149, 0.973, 14.636], [0.259, 6.26, 16.372], [7.5, 3.622, 18.741], [1.582, 7.849, 16.027], [1.4, 9.673, 14.997], [1.978, 5.342, 16.944], [9.136, 5.056, 16.879], [3.545, 6.342, 18.71], [1.19, 6.958, 11.817], [5.86, 6.432, 14.83], [7.357, 0.913, 15.952], [3.517, 1.223, 16.526]]}, "run_times": ["melt and quench of 2 cells with the learned potential PET-MAD, 64 runs (164 atoms): 2,007 to 5,425 s each on 4 vCPUs (AMD EPYC, Intel Xeon).", "r²SCAN relaxation, 127 runs (164 atoms): 134 to 1,088 s each on 16 vCPUs (AMD EPYC, Intel Xeon).", "HSE06 single point, 4 runs (164 atoms): 428 to 749 s each on 16 vCPUs (AMD EPYC)."]}